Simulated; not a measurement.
{"formula": "Sc6Sb3As2Se", "space_group": "C2/m", "property": "orbital make-up of the electronic states", "method": {"name": "r²SCAN, with Löwdin's projections of the states", "program": "our DFT code", "known_error": "In our tests on 61 crystals, our DFT code and VASP agreed within 0.05 eV on a centre and 1 point on a share nine times in ten, but another choice of orbitals often changes a share by 10 to 60% of itself, and typically moves a centre by 0.1 eV, or by 0.3 for an early metal's d and 0.7 for a metal's p."}, "notes": ["Our DFT code projects the states on free atoms' orbitals, made orthogonal by Löwdin's method, and our own script averages over energy, so counts and shares are approximate.", "A shell's centre is the mean energy of the middle 80% of its filled states, over all its element's atoms, and its marks are the means around their 10% and 90% points. Its count includes its share of the bonds, so a formally empty shell has one too.", "Energies are from the Fermi level, and states are counted down to −17 eV. A shell may have gaps between its marks, so its centre is a mean and needn't be a level. Weight in a distant band can pull a mark far out, and the centre too.", "Densities of states are of both spins, and are converged to about 5%, except beside narrow peaks and in dips. Those at the Fermi level are averaged over about 0.1 eV, so beside a steep edge they take in its tail.", "The rest of the states lies in shells that aren't named, such as most elements' outer s, or in no orbital, as between the atoms. Most metals' empty p shells aren't projected on, so their neighbours' counts and shares take in part of that weight.", "The d shell of Sc is wide enough to take in part of the neighbours' states, so its weight in the filled states and at the Fermi level can be too high.", "These states are calculated without spin–orbit coupling, which would split Sb 5p and Se 4p."], "structure": {"cell": {"a": 17.549, "b": 3.997, "c": 8.059, "beta": 103.87}, "sites": [["Sc", "4i", 0.1659, 0, 0.5971], ["Sc", "4i", 0.1718, 0, 0.0719], ["Sc", "4i", 0.4941, 0, 0.253], ["Sb", "2a", 0, 0, 0], ["Sb", "4i", 0.3353, 0, 0.6668], ["As", "4i", 0.3334, 0, 0.1676], ["Se", "2c", 0, 0, 0.5]], "relaxed_in": "r²SCAN", "starting_structure": "a calculated one from the Alexandria database"}, "values": {"filled_shells": {"Sc 3d": {"electrons_per_atom": 1.8, "centre_eV": -2.75, "lower_mark_eV": null, "upper_mark_eV": -0.8}, "Sb 5s": {"electrons_per_atom": 1.6, "centre_eV": -9.66, "lower_mark_eV": -10.3, "upper_mark_eV": -8.2}, "Sb 5p": {"electrons_per_atom": 4.0, "centre_eV": -2.75, "lower_mark_eV": -4.6, "upper_mark_eV": -1.4}, "As 4s": {"electrons_per_atom": 1.6, "centre_eV": -11.32, "lower_mark_eV": -11.8, "upper_mark_eV": -10.2}, "As 4p": {"electrons_per_atom": 4.1, "centre_eV": -3.18, "lower_mark_eV": -4.7, "upper_mark_eV": -2.0}, "Se 4p": {"electrons_per_atom": 4.8, "centre_eV": -4.77, "lower_mark_eV": -5.6, "upper_mark_eV": -3.1}}, "states_at_the_fermi_level_per_eV_per_atom": 0.23, "mean_states_per_eV_per_atom_in_ranges_from_the_fermi_level": {"−1.5 to 0 eV": 0.23, "−0.3 to 0 eV": 0.19, "0 to 0.3 eV": 0.32, "0 to 1.5 eV": 0.73}, "shares_at_the_fermi_level_percent": {"Sc 3d": 79, "Sb 5p": 10, "As 4p": 4, "Se 4p": 2, "the rest": 5}, "states_at_the_fermi_level_per_eV_per_atom_of_its_element": {"Sc 3d": 0.36, "Sb 5s": 0.001, "Sb 5p": 0.087, "As 4s": 0.001, "As 4p": 0.053, "Se 4p": 0.042}}, "ground_state": {"method": "r²SCAN", "program": "our DFT code", "energy_above_hull_meV_per_atom": 27, "magnetic_order": "none"}, "notes_on_the_results": {"notes": ["Part of Sc 3d lies far down, among the s bands, which pull its lower mark down to −7.2 eV, so that isn't given as a value.", "Within 1.5 eV of the Fermi level the density of states, per eV and atom and averaged over about 0.1 eV, is highest (1.65) at the upper end of that range. Within 1.5 eV of the Fermi level it is lowest (0.13) at −0.50 eV."]}, "run_times": {"this_property": ["Our DFT code, r²SCAN single point with density of states (12 atoms, 405 k-points, 2,601-point k-mesh for the density of states): 91 s on 16 vCPUs (AMD EPYC)."]}}